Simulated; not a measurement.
{"formula": "In6S7", "space_group": "P2_1/m", "property": "the gap's shift by zero-point motion and by warming, and its slope", "method": {"name": "the gap with temperature, starting from the crystal as relaxed in r²SCAN", "program": "VASP 6.6.1; our DFT code; the learned potential PET-OMAD; the learned potential PET-MAD", "settings": {"functional": "r2SCAN"}, "run_in": "r²SCAN", "by_quantity": ["band gap: r²SCAN's gap plus its shift to 300 K, by r²SCAN's harmonic phonons, and in part a learned potential's expansion of a structure that it relaxed and DFT didn't", "slope of the gap with temperature, zero-point shift of the gap: r²SCAN's harmonic phonons, and in part a learned potential's expansion of a structure that it relaxed and DFT didn't"], "in_general": "Second-order perturbation theory (Allen, Heine and Cardona, non-adiabatic) shifts the ground state's band edges by PBEsol's or r²SCAN's harmonic phonons, corrected for long polar waves. Thermal expansion comes from a learned potential, which relaxes the crystal itself, and its effect from the ground state's method. Anharmonicity, spin–orbit coupling and excitons are omitted. PBE's zero-point shifts mostly lie within 25% of measured ones (Miglio and others, 2020), and slopes are usually too gentle. A run that names no functional takes r²SCAN where the tool allows that for the crystal, and otherwise PBEsol. In our tests on 15 crystals, r²SCAN's zero-point shifts were 40% over measured ones at the median. PBEsol's shifts are ABINIT's or Quantum ESPRESSO 7.5's, with our own pseudopotentials. r²SCAN's are VASP's, from displaced supercells. Our scripts join the sums and work out α, the expansion, supercells' force constants and, outside ABINIT, the longest waves."}, "caution": "Some of these results are doubtful; see the notes after them.", "structure": {"cell": {"a": 9.168, "b": 3.906, "c": 17.39, "beta": 101.98}, "sites": [["In", "2e", 0.0239, 0.25, 0.1035], ["In", "2e", 0.0711, 0.25, 0.6238], ["In", "2e", 0.327, 0.25, 0.9689], ["In", "2e", 0.4719, 0.25, 0.7768], ["In", "2e", 0.6442, 0.25, 0.4531], ["In", "2e", 0.8172, 0.25, 0.6875], ["S", "2e", 0.1163, 0.25, 0.8485], ["S", "2e", 0.1671, 0.25, 0.4971], ["S", "2e", 0.2381, 0.25, 0.2286], ["S", "2e", 0.537, 0.25, 0.0894], ["S", "2e", 0.5583, 0.25, 0.5898], ["S", "2e", 0.7511, 0.25, 0.324], ["S", "2e", 0.8313, 0.25, 0.9675]], "relaxed_in": "r²SCAN", "starting_structure": "a measured one from the Crystallography Open Database"}, "values": {"zero-point_shift_of_the_gap_with_r²SCAN's_phonons_in_meV": -64, "shift_of_the_gap_at_300_K_from_the_static_crystal's_with_r²SCAN's_phonons_in_meV": -66, "change_of_the_gap_with_temperature_near_300_K_with_r²SCAN's_phonons_in_meV/K": -0.062, "change_of_the_gap_with_temperature_near_300_K_at_a_fixed_lattice_with_r²SCAN's_phonons_in_meV/K": -0.324, "zero-point_shift_of_the_gap_at_a_fixed_lattice_with_r²SCAN's_phonons_in_meV": -90, "shift_of_the_gap_at_300_K_at_a_fixed_lattice_with_r²SCAN's_phonons_in_meV": -154, "band_gap_at_300_K_with_r²SCAN's_phonons_in_eV": 0.4, "Fröhlich_coupling_α_of_the_more_strongly_coupled_carrier_with_r²SCAN's_phonons": 1.6}, "notes_on_the_results": {"notes": ["The gap with temperature, by the non-adiabatic theory of Allen, Heine and Cardona in VASP, with r²SCAN's electrons and harmonic phonons in the ground state's own cell. Between the ground state's band edges this calculation has a gap of 0.46 eV.", "At a fixed lattice, zero-point motion moves the valence edge (at the zone-boundary point k = (0, 0, 0.5)) by +43 meV and the conduction edge (at the zone-boundary point k = (0, 0, 0.5)) by −47, and so the gap by −90. At 300 K these are +86, −69 and −154 meV.", "For comparison, the long-range field of polar phonons alone would bind a hole by 34 meV (α = 1.6, with ⟨√m⟩² = 0.49 electron masses), and an electron by 32 meV (α = 1.5, with ⟨√m⟩² = 0.45 electron masses). That is Fröhlich's αħω, with ε∞ = 8.8, ε₀ = 37.3 and a mean polar phonon of 22 meV. The Born charges and ε∞ are by perturbation theory in our DFT code, with r²SCAN.", "The phonons' mean energy is 21 meV. The atoms' root mean square displacements along one axis at 0 and 300 K are, in pm: S 5.4 and 11.1; In 4.5 and 13.1.", "The thermal expansion is by the quasi-harmonic approximation to first order, in the learned potential PET-OMAD, on a structure that the potential relaxed and DFT didn't. Put on the ground state's own cell, it changes the volume by +0.41% at 0 K and +1.29% at 300 K, by which temperature it has changed a by +0.71%, b by +0.50% and c by +0.01%. In r²SCAN that moves the gap by +26 and +89 meV, with a slope of +0.262 meV/K near 300 K. A second learned potential, PET-MAD, gives its own expansion, likewise of a structure that it relaxed, by which the gap in r²SCAN moves by +18 and +52 meV, with a slope of +0.157 meV/K. Such potentials' expansions are typically 10 to 20% off measurement, and they often err on which axis expands more.", "In all, the gap lies −64 meV from the static crystal's at 0 K, and −66 meV at 300 K. Near 300 K it changes by −0.062 meV/K: −0.324 by vibrations and +0.262 by expansion. With r²SCAN's static gap of 0.46 eV, that leaves 0.40 eV at 300 K.", "The phonons were calculated in one supercell, of 104 atoms and with one wave vector for its electrons, and interpolated to a mesh of 8×18×8, with a correction for longer polar waves. Halving that mesh moves the shifts at 0 and 300 K by 22 and 12 meV, and the slope by 0.05 meV/K. The sum's broadening, of 20 meV, makes the polar phonons' part of the slope a tenth or two too steep."], "on_the_method": {"caveats": ["A second learned potential, PET-MAD, gives its own expansion, likewise of a structure that it relaxed, by which the gap in r²SCAN moves by +18 and +52 meV, with a slope of +0.157 meV/K. Such potentials' expansions are typically 10 to 20% off measurement, and they often err on which axis expands more."]}}, "run_times": {"this_calculation": ["Our DFT code, r²SCAN single point, 8 runs (26 atoms, 72 k-points): 9 to 30 s each on 16 vCPUs, summing to 2.4 min.", "Our DFT code, r²SCAN DFPT permittivity and Born charges with their ground state (26 atoms, 72 k-points, further k-points of its own for the field's response): 3.6 min on 16 vCPUs (AMD EPYC).", "The learned potential PET-OMAD, relaxation, and quasi-harmonic phonons in supercells (26-atom unit cell): 2.8 min on 16 vCPUs (AMD EPYC).", "Our DFT code, r²SCAN single point with band energies, 10 runs (26 atoms): from 10 s (48 k-points, bands at 5 k-points) to 49 s (40 k-points, bands at 44 k-points) on 16 vCPUs, summing to 4.5 min.", "The learned potential PET-MAD, relaxation, and quasi-harmonic phonons in supercells (26-atom unit cell): 3.7 min on 16 vCPUs (AMD EPYC)."]}}